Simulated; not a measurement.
{"step": "CH3CH2CH2CH2* → CH3CH2CHCH2* + H*", "face": "Mo(110)", "about": "Part of a network of reactions for the thermal atomic layer deposition of Mo on itself. The slab was cut from the crystal at rev-vdW-DF2's lattice (a = 3.149 Å), and is 6.7 Å thick, with its lowest 50% of atoms held. In rev-vdW-DF2's tests of this slab with Cl, CO and an adatom, a finer k-mesh than the energies' moved an energy of adsorption by up to 0.03 eV (1.5%), a wider cell (where the site was the same) by 0.02 eV (0.8%), and more held layers by 0.02 eV (0.9%), where the percentages are of those energies' mean size. ", "method": "Plane-wave PAW DFT in our DFT code. rev-vdW-DF2 made the structures and vibrations, from starts that learned potentials proposed, and r²SCAN+rVV10, optB88-vdW and RPBE are single points on those structures. optB88-vdW is close kin to rev-vdW-DF2, so their agreement shows little, and RPBE has no dispersion, so it binds large fragments too weakly. A star marks what is adsorbed. Each fragment is alone in its cell on a clean face, where a film that grows is crowded and rough. Energies are electronic, with no zero-point energy unless they say so. The slab is Mo64, with its lowest 32 atoms held, in a cell of 1.12 nm² by 25 Å, with a dipole correction. Its k-mesh is 2×2 shifted for structures and 3×3 for energies, which are extrapolated from a Gaussian smearing of 0.2 eV. Each energy had a search for lower electronic states. rev-vdW-DF2's also tested for a magnet, and the other methods have spin only where it found one. Wavenumbers are with the slab held still, so by the reduced mass the stretch of a bond to one of its atoms is too low, by up to about half where that atom is much the lighter. Reactants and products are each at their lowest found, and apart, from runs that aren't among those timed here. Atoms count as bonded within 1.22 times the sum of their covalent radii plus 0.1 Å, and hollows of different stacking aren't told apart.", "search": "The learned potential PET-MAD began 18 scans and 40 guesses with the bonds half made, and refined the lowest, which it also tried at 24 other places. Another learned potential climbed from 32 copies of the lowest tops. DFT tried 3 of the lowest paths, and a lower one may exist. Moves between sites and conformers are taken to be faster than the step. One calculator jumped between all these structures, which is the likely cause of any warning on its trajectory's energy.", "known_errors": ["Against 15 barriers of small molecules on Ru, Rh, Ir and NiAl, derived from measurements (three are those of functionals that match molecular beams, one of them RPBE), the mean absolute error was 0.41 eV (46% of the mean size) in rev-vdW-DF2, 0.50 (55%) in r²SCAN+rVV10, 0.35 (39%) in optB88-vdW and 0.16 (18%) in RPBE. On average rev-vdW-DF2 put the 7 from the gas 0.56 eV (77%) too low, the 5 splittings on the surface 0.29 eV (31%) too low and the 3 recombinations 0.28 eV (22%) too high. In rev-vdW-DF2, 29 differences between them of over 0.2 eV (0.87 on average) were 58% off, and 86% had the right sign. So rev-vdW-DF2 missed our pass mark (0.2 eV and 25%, with differences under 50% off and 85% right in sign). RPBE met it. Trends between faces are barely tested. No measured case had a halogen, a precursor or a large ligand, or was on Mo or a silicide.", "A random 162 steps were searched again on PET-MAD alone, about three times as hard and from another seed. In rev-vdW-DF2 its top was over 0.1 eV lower (about 14% of a typical barrier) in 24, and that much higher in 11. Only 10 of the lower ones were converged saddles that lead to the products, and those were at most 0.5 eV lower.", "As a test of the program alone, VASP made r²SCAN+rVV10 single points on the same structures for 1099 steps of smaller fragments without spin. Its barriers differed from our DFT code's by a mean 0.004 eV (0.6% of their mean size), and by at most 0.03."], "outcome": "The top is a saddle that was converged on DFT's forces, with a negative curvature along its mode. DFT relaxations from its two sides gave the structures before and after it. Those could stop at 0.05 eV/Å, so either may be a shelf and no true minimum.", "top_above_the_reactants_eV": {"rev-vdW-DF2": 0.25, "r²SCAN+rVV10": 0.27, "optB88-vdW": 0.29, "RPBE": 0.36, "range": "0.11 eV, 38% of their mean size (0.04 eV without RPBE)"}, "reaction_energy_eV": {"rev-vdW-DF2": -0.54, "r²SCAN+rVV10": -0.62, "optB88-vdW": -0.5, "RPBE": -0.3, "range": "0.32 eV, 65% of their mean size (0.12 eV without RPBE)", "signs": "agree"}, "rates": {"about": "By transition-state theory, at kT/h over the highest in free energy of the top and the two sides, with no tunnelling, diffusion or count of equivalent paths. Where two fragments meet, a constant is per site, and is to be multiplied by both coverages. The adsorbate's atoms vibrate harmonically on a rigid slab, with imaginary modes and those under 50 cm⁻¹ raised to that, which understates the entropy of what is loosely bound.", "°C": [200, 300, 400], "forward": {"rev-vdW-DF2_zero_point_change_to_the_top_eV": -0.14, "rev-vdW-DF2_prefactor_over_the_top_at_300_°C_per_s": "7.2e+12", "log10_rate_constant_per_s": {"rev-vdW-DF2": [11.6, 11.9, 12.1], "r²SCAN+rVV10": [11.4, 11.7, 12.0], "optB88-vdW": [11.2, 11.5, 11.8], "RPBE": [10.5, 10.9, 11.3], "range": [1.1, 1.0, 0.8], "range_without_RPBE": [0.4, 0.4, 0.3]}}, "backward": {"rev-vdW-DF2_zero_point_change_to_the_top_eV": 0.01, "rev-vdW-DF2_prefactor_over_the_top_at_300_°C_per_s": "2.7e+13", "log10_rate_constant_per_s": {"rev-vdW-DF2": [4.7, 6.3, 7.4], "r²SCAN+rVV10": [3.8, 5.5, 6.7], "optB88-vdW": [4.8, 6.4, 7.5], "RPBE": [6.1, 7.5, 8.4], "range": [2.3, 2.0, 1.7], "range_without_RPBE": [1.0, 0.9, 0.8]}}}, "in_rev-vdW-DF2": {"apart": {"CH3CH2CH2CH2*": "C to 3 Mo; H to 1 Mo (×2); C to 1 Mo", "CH3CH2CHCH2*": "C to 3 Mo; H to 1 Mo (×2); C to 2 Mo", "H*": "H to 3 Mo"}, "along_the_path": {"before": {"eV_against_the_top_on_the_structures_mesh": -0.25, "parting_C4–H6_Å": 1.18, "bonded": "C to 3 Mo; H to 1 Mo (×2); C to 1 Mo"}, "top": {"eV_against_the_top_on_the_structures_mesh": 0.0, "parting_C4–H6_Å": 1.62, "bonded": "C to 3 Mo; H to 1 Mo (×2); C to 1 Mo"}, "after": {"eV_against_the_top_on_the_structures_mesh": -0.31, "parting_C4–H6_Å": 2.42, "bonded": "C to 3 Mo; H to 1 Mo (×2); C to 1 Mo; H to 3 Mo"}}, "at_the_top": {"bonds_to_the_slab_Å": {"C1–Mo(s)": [2.25, 2.5, 2.51], "H2–Mo(s)": [2.17], "C4–Mo(s)": [2.35], "H6–Mo(s)": [1.8]}, "own_bonds_Å": {"C1–C4": 1.47, "C4–C7": 1.52, "C7–C10": 1.52}, "bader_charge_e": -0.66, "bader_charges_e": {"C1": -0.4, "C4": -0.1, "C7": 0.06, "C10": 0.02}, "work_function_eV": {"clean": 4.84, "with_it": 4.12}, "d_band_centre_of_the_bonded_atoms_when_clean_eV": -0.21, "largest_move_of_a_slab_atom_Å": 0.1, "wavenumbers_cm-1": "873i 61 71 116 158 186 251 316 326 447 479 516 694 756 848 985 1002 1015 1052 1086 1100 1152 1233 1255 1278 1329 1362 1399 1418 1436 1711 2561 2605 2849 2876 2914 2969 3000 3016", "structure_Å": "C1 0.00 0.00 1.82; H2 0.05 1.10 2.10; H3 -1.04 -0.37 2.10; C4 1.06 -0.80 2.45; H5 1.86 -0.20 2.90; H6 2.10 -1.56 1.47; C7 0.66 -2.00 3.29; H8 -0.17 -2.53 2.78; H9 0.24 -1.60 4.23; C10 1.79 -2.97 3.60; H11 2.65 -2.45 4.05; H12 2.15 -3.48 2.69; H13 1.45 -3.76 4.29; Mo(s) -1.57 -0.80 0.03; Mo(s) 1.17 -0.84 0.10; Mo(s) 0.24 1.74 0.03"}}, "run_times": ["a search for a fragment's poses with the learned potential PET-MAD (77 atoms): 274 s on 16 vCPUs (AMD EPYC).", "a search for a step's saddles with the learned potential PET-MAD (77 atoms): 356 s on 16 vCPUs (Intel Xeon).", "rev-vdW-DF2 search for a saddle and its ends in our DFT code, with the learned potential PET-MAD choosing the steps (77 atoms): 920 s on 16 vCPUs (AMD EPYC).", "rev-vdW-DF2 relaxation of a slab in our DFT code (64 atoms): 29 s on 16 vCPUs (AMD EPYC).", "rev-vdW-DF2 single point on a slab in our DFT code, with a search for lower electronic states, 3 runs (64 to 77 atoms): 20 to 504 s each on 16 vCPUs (AMD EPYC).", "r²SCAN+rVV10 single point on a slab in our DFT code, with a search for lower electronic states, 2 runs (64 to 77 atoms): 166 to 244 s each on 16 vCPUs (AMD EPYC).", "optB88-vdW single point on a slab in our DFT code, with a search for lower electronic states, 2 runs (64 to 77 atoms): 41 to 143 s each on 16 vCPUs (AMD EPYC).", "RPBE single point on a slab in our DFT code, with a search for lower electronic states, 2 runs (64 to 77 atoms): 45 to 69 s each on 16 vCPUs (AMD EPYC).", "searches for saddles and their ends with a learned potential, and not DFT (77 atoms): 9 s on one shared H100.", "rev-vdW-DF2 force constants of an adsorbate by finite differences in our DFT code, 3 runs (77 atoms): 535 to 714 s each on 16 vCPUs (AMD EPYC)."]}